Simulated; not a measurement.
{"formula": "YMnInSe3", "space_group": "P2_1/m", "property": "magnetocrystalline anisotropy and orbital moments", "method": {"name": "r²SCAN with spin–orbit coupling, in the projected form, by second variation", "program": "dft", "known_error": "On insulators with first-row d³ or high-spin d⁵ ions in our tests, it missed the measured anisotropy by up to 0.35 meV per magnetic atom. On eight of those in the DFT code, second variation missed by up to 0.13 meV, which was half of that crystal's measured value, and gave the wrong sign for one with a tiny anisotropy. r²SCAN has no unique form for spins that can tilt. On 60 random magnets with small cells, in the DFT code but with older PAW data and coarser k-meshes, the spin–orbit part in its multicollinear form, which we trust less, differed from the projected form's by a median of 21%, and had the other sign for 6. In the projected form, second variation came within 10% of self-consistent runs for 56 of the 58 of those that had both."}, "notes": ["These values belong to the calculated collinear order, which may well not be the real one, and another order would have others.", "In the calculated order, spins are opposed in all of the Mn–Mn pairs at 2.97 Å and in none at 4.08 Å. The real crystal's pattern can be another.", "The anisotropy is for 0 K, and includes the dipolar energy. We haven't tested the orbital moments against measurements.", "The remaining notes are on the crystal's structure and ground state.", "Without a U, the gap in r²SCAN+rVV10 of a compound with moments on an open d shell can be several times too narrow.", "r²SCAN+rVV10 can choose the wrong magnetic order, or give one to a crystal that really has none."], "caution": "Some of these results are doubtful; see the notes after them.", "values": {"anisotropy_constant_MJ_per_m3": 0.091, "anisotropy_energy_meV_per_magnetic_atom": 0.094, "easy_axis": "[1 0 −0.14]", "hard_axis": "[0.64 0 1]", "direction_is_clear_of_the_known_error": false, "orbital_moments_μB": {"spins along [1 0 −0.14]": {"Mn": 0.02}, "spins along b": {"Mn": 0.019}}}, "structure": {"cell": {"a": 7.927, "b": 4.084, "c": 10.723, "beta": 107.77}, "sites": [["Y", "2e", 0.1992, 0.25, 0.1351], ["Mn", "2e", 0.5565, 0.25, 0.6052], ["In", "2e", 0.7919, 0.25, 0.2956], ["Se", "2e", 0.0561, 0.25, 0.8615], ["Se", "2e", 0.2684, 0.25, 0.425], ["Se", "2e", 0.5427, 0.25, 0.8348]], "relaxed_in": "r²SCAN+rVV10", "starting_structure": "a calculated one from the Open Quantum Materials Database"}, "ground_state": {"method": "r²SCAN+rVV10", "program": "dft", "energy_above_hull_meV_per_atom": 70, "magnetic_order": "antiferromagnetic"}, "notes_on_the_results": {"notes": ["Spin–orbit coupling is added to the collinear state by second variation. In r²SCAN the spin moments within atomic spheres are Mn ±4.11 μB. Without spin–orbit coupling, and on a rough k-mesh, the gap is about 1.4 eV.", "The easiest direction comes out as [1 0 −0.14]. Spins along b cost 0.094 meV per magnetic atom more, and along [0.64 0 1], the hardest, 0.343. The barrier between the first two is K = 0.091 MJ/m³. In our tests on insulators semilocal functionals have missed by as much as this K, so which direction is easiest is in some doubt.", "In meV per magnetic atom, the energy along b less that along [1 0 −0.14] is made of +0.079 from spin–orbit coupling in second variation and +0.015 from the dipolar fields between the atoms (without a sample's shape). Half the change in each element's spin–orbit energy is Y −0.002, Mn +0.041, In +0.002, Se +0.038. That splits what two elements cause together equally between them, and would add up to the first part if second order were exact.", "Orbital moments are means over a site's atoms, projected on orthogonalised (Löwdin) atomic orbitals, in second variation, and positive where parallel to the atom's spin.", "The dipolar part is summed over the spin density of the run without spin–orbit coupling. It leaves out each atom's field on itself, taking an atom to be all the points that lie nearest to it. With touching spheres as the atoms, it would be +0.017 meV per magnetic atom, in place of +0.015.", "In its projected form, r²SCAN sees the spin density only along the direction that is being tested, so a tilt of the spins away from that direction has no exchange field.", "The finest k-mesh has 240 points, with a smearing of 0.05 eV. The directions are compared by their free energies at that smearing. The PAW data and the cutoff, of 528 eV, are the defaults of the DFT code."]}, "run_times": {"this_property": ["r²SCAN single point (12 atoms, 30 k-points, spin-polarised): 30 s on 4 vCPUs (Intel Xeon).", "NumPy and SciPy, dipolar sum over the spin density: 13 s on 4 vCPUs (Intel Xeon).", "r²SCAN single point with force-theorem magnetic anisotropy, continued from the converged state, 2 runs (12 atoms, 30 k-points, spin-polarised): 81 s and 4.3 min (240-point k-mesh for the non-self-consistent bands) on 4 vCPUs (Intel Xeon).", "Together these used 25 vCPU-minutes."]}}